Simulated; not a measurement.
{"series": "CH4* → CH3* + H* on NiAl(110)", "what_changes": "the layer that covers the face", "about": "These values are gathered from the members' own records, and the series may have further members that aren't given here. A pair of members is compared in the methods that have both. The methods disagree on it if two put it in opposite orders, each by more than any stated margin, and it's otherwise too close to tell if one is within that margin. Signs are counted likewise. A percentage is null where the mean size is within the margin. Agreement between methods doesn't show that they're right.", "quantities": [{"quantity": "the top above the free molecule, in eV", "methods_and_checks": ["Plane-wave PAW DFT. rev-vdW-DF2 made the structures and vibrations, from starts that learned potentials proposed, and r²SCAN+rVV10, optB88-vdW and RPBE are single points on those structures. optB88-vdW is close kin to rev-vdW-DF2, so their agreement shows little. RPBE has no dispersion, so it binds large fragments too weakly, to the slab and to each other. A star marks what is adsorbed. Energies are electronic, with no zero-point energy unless they say so. PET-MAD ran with D3 dispersion. A covered cell keeps its whole layer, and no barrier to getting through that is counted. Against 15 barriers of small molecules on Ru, Rh, Ir and NiAl, derived from measurements (three are those of functionals that match molecular beams, one of them RPBE), the mean absolute error was 0.41 eV (46% of the mean size) in rev-vdW-DF2, 0.50 (55%) in r²SCAN+rVV10, 0.35 (39%) in optB88-vdW and 0.16 (18%) in RPBE. On average rev-vdW-DF2 put the 7 from the gas 0.56 eV (77%) too low, the 5 splittings on the surface 0.29 eV (31%) too low and the 3 recombinations 0.28 eV (22%) too high. In rev-vdW-DF2, 29 differences between them of over 0.2 eV (0.87 on average) were 58% off, and 86% had the right sign. So rev-vdW-DF2 missed our pass mark (0.2 eV and 25%, with differences under 50% off and 85% right in sign). RPBE met it. Trends between faces are barely tested. No measured case had a halogen, a precursor or a large ligand, or was on Mo or a silicide. That check is of clean faces. Among spectators only two values were checked, water's binding among O on Ru and CO's barrier to burning among O on Rh (with 0.44 of a layer, against the measured 0.5), and the mean absolute error was 0.18 eV (20% of the mean size) in rev-vdW-DF2, 0.33 (37%) in r²SCAN+rVV10, 0.18 (21%) in optB88-vdW and 0.27 (30%) in RPBE. These are too few for a pass."], "members": [{"member": "none", "rev-vdW-DF2": 1.25, "r²SCAN+rVV10": 1.18, "optB88-vdW": 1.32, "RPBE": 1.72}, {"member": "CH3*, 5 in the cell, or 5.3 a nm²", "rev-vdW-DF2": 1.29, "r²SCAN+rVV10": 1.25, "optB88-vdW": 1.33, "RPBE": 1.81}, {"member": "CH3*, 8 in the cell, or 8.5 a nm²", "note": "Its own record lists doubts.", "rev-vdW-DF2": 2.17, "r²SCAN+rVV10": 2.14, "optB88-vdW": 2.25, "RPBE": 3.16}, {"member": "Al*, 12 in the cell, or 12.8 a nm²", "note": "Its own record lists doubts.", "rev-vdW-DF2": 1.43, "r²SCAN+rVV10": 1.48, "optB88-vdW": 1.44, "RPBE": 1.71}], "agreement": {"margin": 0.05, "all methods but RPBE": {"on_each_member's_sign": {"agree": 4, "disagree": 0}, "on_each_pair's_order": {"agree": 5, "disagree": 0, "too_close_to_tell": 1}}, "all methods": {"on_each_member's_sign": {"agree": 4, "disagree": 0}, "on_each_pair's_order": {"agree": 3, "disagree": 1, "too_close_to_tell": 2}}, "r²SCAN+rVV10 against rev-vdW-DF2": {"on_each_member's_sign": {"agree": 4, "disagree": 0}, "on_each_pair's_order": {"agree": 5, "disagree": 0, "too_close_to_tell": 1}, "mean_difference": -0.0225, "mean_absolute_difference_as_percent_of_the_mean_size": 3.1, "mean_absolute_difference_in_changes_between_members_as_percent_of_their_mean_size": 12.8}, "optB88-vdW against rev-vdW-DF2": {"on_each_member's_sign": {"agree": 4, "disagree": 0}, "on_each_pair's_order": {"agree": 5, "disagree": 0, "too_close_to_tell": 1}, "mean_difference": 0.05, "mean_absolute_difference_as_percent_of_the_mean_size": 3.3, "mean_absolute_difference_in_changes_between_members_as_percent_of_their_mean_size": 8.3}, "RPBE against rev-vdW-DF2": {"on_each_member's_sign": {"agree": 4, "disagree": 0}, "on_each_pair's_order": {"agree": 3, "disagree": 1, "too_close_to_tell": 2}, "mean_difference": 0.565, "mean_absolute_difference_as_percent_of_the_mean_size": 36.8, "mean_absolute_difference_in_changes_between_members_as_percent_of_their_mean_size": 75.2}}}]}